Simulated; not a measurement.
{"formula": "Ta2IrSi2", "space_group": "C2/m", "property": "electric field gradients and quadrupole couplings", "method": {"name": "r²SCAN", "program": "dft", "known_error": "These runs use's own PAW data, which differ from the ground state's."}, "notes": ["The gradients are for atoms at rest. Vzz is the tensor's principal value of largest size. A coupling is the size of eQVzz/h, for the isotope's tabulated quadrupole moment Q (Stone, IAEA, INDC(NDS)-0833, 2021). A site's number counts its element's sites in the structure's order.", "Spin–orbit coupling is left out, which can move the gradients at and beside Ta and Ir. In our tests it moved some heavy elements' by next to nothing, and Bi's in Bi₂Se₃ by over half."], "caution": "Some of these results are doubtful; see the notes after them.", "structure": {"cell": {"a": 9.993, "b": 3.784, "c": 9.106, "beta": 118.9}, "sites": [["Ta", "4i", 0.0233, 0, 0.1846], ["Ta", "4i", 0.1891, 0, 0.5982], ["Ir", "4i", 0.2893, 0, 0.1402], ["Si", "4i", 0.3669, 0, 0.9313], ["Si", "4i", 0.4711, 0, 0.6127]], "relaxed_in": "r²SCAN", "starting_structure": "a calculated one from the Alexandria database"}, "values": {"sites": {"Ta1": {"Vzz_1e21_V_per_m2": -8.47, "asymmetry": 0.28, "isotope": "181Ta", "quadrupole_coupling_size_MHz": 649, "highest_NQR_line_MHz": 138}, "Ta2": {"Vzz_1e21_V_per_m2": -12.8, "asymmetry": 0.31, "isotope": "181Ta", "quadrupole_coupling_size_MHz": 983, "highest_NQR_line_MHz": 209}, "Ir": {"Vzz_1e21_V_per_m2": 12.7, "asymmetry": 0.95, "Vzz_axis": "at 78° to its shortest bond (to Si)", "isotope": "191Ir", "quadrupole_coupling_size_MHz": 251, "highest_NQR_line_MHz": 143}, "Si1": {"Vzz_1e21_V_per_m2": 2.15, "asymmetry": 0.29}, "Si2": {"Vzz_1e21_V_per_m2": 3.09, "asymmetry": 0.59}}}, "ground_state": {"method": "r²SCAN", "program": "dft", "energy_above_hull_meV_per_atom": 121, "magnetic_order": "none"}, "notes_on_the_results": {"notes": ["By Löwdin's projections in the DFT code, Ir's d orbitals hold 8.11 electrons, and dxy + dx²−y² − (dxz + dyz)/2 − dz² is +0.02, with z along the axis of Vzz. These counts move charge from anions to cations, so they compare only between sites with like neighbours, and to about 0.03 electron. A positive imbalance makes Vzz more positive, but uneven p orbitals, which aren't counted, often outweigh it.", "The gradient at Ir is less sure than the known error says.", "At Ta1, Ta2, Si1 and Si2, a coarser mesh of k-points may change the gradient by up to a quarter, or by 0.04 × 10²¹ V/m² where it is small.", "Where the asymmetry is near 1, Vzz's sign and axis say little."]}, "run_times": {"this_property": ["r²SCAN single point with electric field gradients (10 atoms, 3,267 k-points): 2.4 min on 16 vCPUs (Intel Xeon).", "r²SCAN single point with electric field gradients on a coarser k-mesh as a check (10 atoms, 1,280 k-points): 3.0 min on 4 vCPUs (Intel Xeon).", "r²SCAN single point (10 atoms, 675 k-points): 8 s on 16 vCPUs (AMD EPYC).", "Together these used 52 vCPU-minutes."]}}